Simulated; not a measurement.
{"formula": "PtSb2", "space_group": "Pa-3", "property": "sound speeds, the Debye temperature, and rough estimates of the thermal conductivity", "method": {"name": "Christoffel's equation for sound, starting from the crystal as relaxed in RPBE", "program": "dft", "run_in": "RPBE", "by_quantity": ["Debye temperature, longitudinal speed of sound, transverse speed of sound: RPBE, from the elastic constants"], "in_general": "The elastic constants, from strained cells in the ground state's own method, give the speeds and the Debye temperature. Cahill's model gives the conductivity of a glass, and Slack's formula a rough one for the crystal, with no scattering calculated and the anharmonicity guessed from Poisson's ratio. In our test on 51 measured crystals, with r²SCAN's elastic constants, Slack's was typically off by a factor of 2.6, either way. The ground state's own program gives the stresses. Our own scripts fit the elastic constants to them, and apply the published formulas."}, "structure": {"cell": {"a": 6.597}, "sites": [["Pt", "4a", 0, 0, 0], ["Sb", "8c", 0.375, 0.375, 0.375]], "relaxed_in": "RPBE", "starting_structure": "a measured one from the Crystallography Open Database"}, "values": {"longitudinal_sound_speed_of_a_polycrystal_in_km/s": 4.06, "shear_sound_speed_of_a_polycrystal_in_km/s": 2.28, "Debye_mean_of_the_sound_speeds_in_km/s": 2.52, "highest_sound_speed_in_any_direction_in_km/s": 4.4, "lowest_sound_speed_in_any_direction_in_km/s": 2.02, "acoustic_impedance_of_a_polycrystal_in_MRayl": 41.1, "Debye_temperature_from_the_elastic_constants_in_K": 260, "least_lattice_thermal_conductivity_at_300_K_by_Cahill's_model_in_W/(m_K)": 0.55, "lattice_thermal_conductivity_at_300_K_by_Slack's_formula_in_W/(m_K)": null}, "notes_on_the_results": {"notes": ["Sound, from the elastic constants by the DFT code's RPBE: in a polycrystal 4.06 km/s lengthwise and 2.28 in shear, from a bulk modulus of 96.6 GPa, a shear modulus of 52.7 GPa and a density of 10.15 g/cm³. Its acoustic impedance is 41.1 MRayl.", "The three waves' speeds in km/s are 4.40, 2.02 and 2.02 along a. Over all directions they range from 2.02 to 4.40.", "Debye temperature: 260 K, from a mean speed of 2.52 km/s, which is over the single crystal's directions and weights the slowest waves most.", "Cahill's model gives 0.55 W/(m K) at 300 K for the conductivity that its lattice would have as a glass, which is roughly the least that it could have.", "In RPBE it is a metal, whose electrons carry and scatter heat, so Slack's estimate is left out."]}, "run_times": {"this_calculation": ["RPBE relaxation in a fixed cell for the elastic constants, 2 runs (12 atoms, 11×11×11 k-mesh, 4 steps): 2.2 to 2.3 min each on 16 vCPUs (AMD EPYC)."]}}